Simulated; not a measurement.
{"formula": "MgMn4S6", "space_group": "P-1", "property": "electric field gradients and quadrupole couplings", "method": {"name": "r²SCAN", "program": "dft", "known_error": "In our tests on 74 crystals, none a known magnet or with a U, 83 quadrupole couplings lay typically 10% from the measured ones, but small ones can be far off, and in four salts with nearly degenerate d orbitals Fe's Mössbauer splittings were mostly 1.6 to 3 times too large."}, "notes": ["The gradients are for atoms at rest. Vzz is the tensor's principal value of largest size. A coupling is the size of eQVzz/h, for the isotope's tabulated quadrupole moment Q (Stone, IAEA, INDC(NDS)-0833, 2021). A site's number counts its element's sites in the structure's order.", "The gradients are those of the magnetic state, whose order, uneven filling of the orbitals or slight distortion can give a site a gradient or an asymmetry that the structure's symmetry forbids. Where it makes a site's atoms differ, the largest is given. An NQR line leaves out the hyperfine field of that order, which would split it.", "The remaining notes are on the crystal's structure and ground state.", "r²SCAN can give a metal moments that are too large, or that the real one lacks, and can choose the wrong order.", "r²SCAN's large moments on Mn made several metals' volumes over 5% too large in our tests."], "caution": "Some of these results are doubtful; see the notes after them.", "structure": {"cell": {"a": 6.11, "b": 6.129, "c": 6.807, "alpha": 63.76, "beta": 89.63, "gamma": 62.84}, "sites": [["Mg", "1a", 0, 0, 0], ["Mn", "2i", 0.1666, 0.6669, 0.5077], ["Mn", "2i", 0.351, 0.3063, 0.0277], ["S", "2i", 0.0911, 0.1604, 0.2558], ["S", "2i", 0.2476, 0.187, 0.7563], ["S", "2i", 0.4227, 0.5129, 0.2296]], "relaxed_in": "r²SCAN", "starting_structure": "a calculated one from the Materials Project"}, "values": {"sites": {"Mg": {"Vzz_1e21_V_per_m2": 1.1, "asymmetry": 0.13, "isotope": "25Mg", "quadrupole_coupling_size_MHz": 5.28, "highest_NQR_line_MHz": 1.58}, "Mn1": {"Vzz_1e21_V_per_m2": -2.55, "asymmetry": 0.32, "Vzz_axis": "towards a neighbouring S", "isotope": "55Mn", "quadrupole_coupling_size_MHz": 20.3, "highest_NQR_line_MHz": 5.98}, "Mn2": {"Vzz_1e21_V_per_m2": -0.68, "asymmetry": 0.35, "Vzz_axis": "at 29° to its shortest bond (to S)", "isotope": "55Mn", "quadrupole_coupling_size_MHz": 5.41, "highest_NQR_line_MHz": 1.59}, "S1": {"Vzz_1e21_V_per_m2": 6.64, "asymmetry": 0.87, "isotope": "33S", "quadrupole_coupling_size_MHz": 11.1, "highest_NQR_line_MHz": 6.23}, "S2": {"Vzz_1e21_V_per_m2": 5.87, "asymmetry": 0.93, "isotope": "33S", "quadrupole_coupling_size_MHz": 9.84, "highest_NQR_line_MHz": 5.58}, "S3": {"Vzz_1e21_V_per_m2": -5.42, "asymmetry": 0.32, "isotope": "33S", "quadrupole_coupling_size_MHz": 9.1, "highest_NQR_line_MHz": 4.63}}}, "ground_state": {"method": "r²SCAN", "program": "dft", "energy_above_hull_meV_per_atom": 71, "magnetic_order": "antiferromagnetic", "kind_of_order_is_decided_in_this_method": false}, "notes_on_the_results": {"notes": ["By Löwdin's projections, Mn1's d orbitals hold 5.35 electrons, and dxy + dx²−y² − (dxz + dyz)/2 − dz² is −0.04, with z along the axis of Vzz; Mn2's d orbitals hold 5.33 electrons, and dxy + dx²−y² − (dxz + dyz)/2 − dz² is +0.02, with z along the axis of Vzz. These counts move charge from anions to cations, so they compare only between sites with like neighbours, and to about 0.03 electron. A positive imbalance makes Vzz more positive, but uneven p orbitals, which aren't counted, often outweigh it.", "At Mg, S1, S2 and S3, a coarser mesh of k-points may change the gradient by up to a quarter, or by 0.04 × 10²¹ V/m² where it is small.", "Where the asymmetry is near 1, Vzz's sign and axis say little.", "The remaining notes are on the crystal's structure and ground state.", "The crystal's relaxation began in space group R-3 with 11 atoms in the primitive cell, and didn't keep that symmetry.", "The magnetic order is undecided, since the states that were compared may fill their orbitals differently.", "Against the structure on which the magnetic orders were first compared, the lowest one's relaxation strains the crystal by up to 4.4% and shifts atoms by up to 0.12 Å.", "The ground state's bands, in r²SCAN, touch or overlap only slightly, and that functional can close a real gap."]}, "run_times": {"this_property": ["r²SCAN single point with electric field gradients, 2 runs (22 atoms, spin-polarised): 81 s (240 k-points) and 3.9 min (480 k-points) on 16 vCPUs.", "r²SCAN single point (22 atoms, 224 k-points, spin-polarised): 2.0 min on 16 vCPUs (AMD EPYC).", "Together these used 1.9 vCPU-hours."]}}